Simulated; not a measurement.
{"formula": "LiAlGeS4", "space_group": "I-4", "property": "band gap", "method": {"name": "HSE06, without phonons or spin–orbit coupling, but for the values that name the coupling", "program": "dft", "known_error": "In our tests on 150 semiconductors to which it gave 1 to 4 eV, HSE06 missed the measured gap by 0.3 eV on average, and was up to about 1 eV too narrow in ionic ones."}, "notes": ["Coordinates of k are in the reciprocal axes of the conventional cell."], "values": {"band_gap_eV": 3.83, "gap_type": "indirect", "valence_top_at": "Γ", "conduction_bottom_at": "zone-boundary point k = (0, 0, 1)", "least_direct_gap_eV": 4.21, "least_direct_gap_at": "zone-boundary point k = (0, 0, 1)", "band_gap_with_spin_orbit_eV": 3.82}, "structure": {"cell": {"a": 5.556, "c": 9.741}, "sites": [["Li", "2a", 0, 0, 0], ["Al", "2c", 0, 0.5, 0.25], ["Ge", "2b", 0, 0, 0.5], ["S", "8g", 0.2281, 0.2351, 0.3684]], "relaxed_in": "r²SCAN", "starting_structure": "a calculated one, made by putting other elements into a structure from the Materials Project or the Crystallography Open Database and relaxing it with the learned potential PET-OMat"}, "ground_state": {"method": "r²SCAN", "program": "dft", "energy_above_hull_meV_per_atom": 17, "band_gap_eV": 3.08, "magnetic_order": "none"}, "notes_on_the_results": {"notes": ["The gap with spin–orbit coupling is HSE06's, less the 0.01 eV that the coupling takes from the gap in r²SCAN on this structure."]}, "run_times": {"this_property": ["HSE06 single point with band energies (7 atoms, 32 k-points, bands at 3 k-points): 5 s on 16 vCPUs (AMD EPYC).", "r²SCAN+SOC single point with band energies (7 atoms, 4×4×4 k-mesh, with a search for the band edges over many further k-points): 10 s on 16 vCPUs (Intel Xeon).", "Together these used 4.0 vCPU-minutes.", "Of these, the runs added for a study of the band edges with spin–orbit coupling (methods run: r²SCAN+SOC) used 2.7 vCPU-minutes.", "A calculation may also rest on runs that weren't added for it."]}}